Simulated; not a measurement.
{"material": "LaPd2Si2", "structure_type": "space group I4/mmm", "space_group": "I4/mmm (139)", "method": "Plane-wave PAW DFT, on a perfect, fully ordered crystal. r²SCAN, PBEsol and RPBE each relaxed it at 0 K within its space group, and searched its primitive cell for a lower electronic or magnetic state. Each keeps its own lattice. The main method is r²SCAN, whose lattice and moments any further method takes, with no such search. Spin–orbit coupling is left out unless it's named. The linearised Boltzmann equation was solved with harmonic phonons and their couplings from density-functional perturbation theory. It leaves out thermal expansion, anharmonicity, defects, and scattering by other electrons or by spins. A mean resistivity is that of the mean conductivity. A mean free path is the Fermi surface's ρλ over the resistivity, unless it's weighted by the current.", "lab_check": "This method missed its lab check. At room temperature the main method differed from the measured phonon-limited resistivities of 10 compounds by a factor of 1.6 on average (7 too low). Studies of one compound can differ by 70%. It differed from 16 less certain values, most of which include defects' resistance, by a factor of 1.9 on average (15 too low).", "conventional_cell_by_method": {"r²SCAN": {"a_A": 4.294, "c_A": 9.9238}, "PBEsol": {"a_A": 4.2423, "c_A": 9.9042}, "RPBE": {"a_A": 4.335, "c_A": 10.0512}}, "primitive_cell_in_r²SCAN": {"vectors_A": [[-2.147, 2.147, 4.9619], [2.147, -2.147, 4.9619], [2.147, 2.147, -4.9619]], "fractional_sites": [["La", 0.0, 0.0, 0.0], ["Pd", 0.75, 0.25, 0.5], ["Pd", 0.25, 0.75, 0.5], ["Si", 0.3785, 0.3785, 0.0], ["Si", 0.6215, 0.6215, 0.0]]}, "by_method": {"r²SCAN": {"resistivity_uohm_cm": {"295 K": {"along a": 25.1, "along c": 10.5, "mean": 17.2}, "373 K": {"along a": 32.3, "along c": 13.7, "mean": 22.3}, "673 K": {"along a": 59.2, "along c": 25.9, "mean": 41.5}}, "at_295_K": {"mean_free_path_nm": {"along a": 6.15, "along c": 8.14}, "current_weighted_mean_free_path_nm": {"along a": 7.26, "along c": 8.86}}, "on_the_0_K_Fermi_surface": {"electron_phonon_coupling": 0.409, "transport_coupling": {"along a": 0.5, "along c": 0.384}, "log_mean_phonon_meV": 15.1, "squared_plasma_energy_eV2": {"along a": 20.7, "along c": 40.4}}}, "PBEsol": {"resistivity_uohm_cm": {"295 K": {"along a": 26.8, "along c": 11.2, "mean": 18.3}, "373 K": {"along a": 34.4, "along c": 14.5, "mean": 23.6}, "673 K": {"along a": 62.0, "along c": 27.0, "mean": 43.3}}, "at_295_K": {"mean_free_path_nm": {"along a": 5.51, "along c": 7.58}, "current_weighted_mean_free_path_nm": {"along a": 6.86, "along c": 8.33}}, "on_the_0_K_Fermi_surface": {"electron_phonon_coupling": 0.421, "transport_coupling": {"along a": 0.516, "along c": 0.388}, "log_mean_phonon_meV": 14.6, "squared_plasma_energy_eV2": {"along a": 19.5, "along c": 38.2}}}, "RPBE": {"resistivity_uohm_cm": {"295 K": {"along a": 27.0, "along c": 11.2, "mean": 18.3}, "373 K": {"along a": 34.8, "along c": 14.5, "mean": 23.7}, "673 K": {"along a": 63.3, "along c": 27.3, "mean": 44.0}}, "at_295_K": {"mean_free_path_nm": {"along a": 5.86, "along c": 7.77}, "current_weighted_mean_free_path_nm": {"along a": 6.87, "along c": 8.4}}, "on_the_0_K_Fermi_surface": {"electron_phonon_coupling": 0.392, "transport_coupling": {"along a": 0.469, "along c": 0.369}, "log_mean_phonon_meV": 14.6, "squared_plasma_energy_eV2": {"along a": 18.4, "along c": 37.0}}}, "r²SCAN with spin–orbit coupling": {"resistivity_uohm_cm": {"295 K": {"along a": 25.7, "along c": 10.8, "mean": 17.6}, "373 K": {"along a": 33.1, "along c": 14.0, "mean": 22.8}, "673 K": {"along a": 60.6, "along c": 26.5, "mean": 42.4}}, "at_295_K": {"mean_free_path_nm": {"along a": 6.05, "along c": 8.05}, "current_weighted_mean_free_path_nm": {"along a": 7.15, "along c": 8.77}}, "on_the_0_K_Fermi_surface": {"electron_phonon_coupling": 0.412, "transport_coupling": {"along a": 0.497, "along c": 0.386}, "log_mean_phonon_meV": 15.1, "squared_plasma_energy_eV2": {"along a": 20.2, "along c": 39.8}}}}, "mean_resistivity_at_295_K": {"range_across_methods_as_percent_of_their_mean": 6.4, "over_copper's_in_the_same_functional": {"r²SCAN": 10.4, "PBEsol": 11.3, "RPBE": 9.82, "r²SCAN with spin–orbit coupling": 10.6}}, "convergence_in_r²SCAN_at_295_K": {"meshes": {"electrons": [20, 20, 20], "phonons": [4, 4, 4], "scattering": [16, 16, 16]}, "compared_with": "only a scattering mesh of half the divisions", "largest_change_of_the_resistivity_along_an_axis_percent": -0.4}, "run_times": ["r²SCAN relaxation of the crystal, with a search for lower electronic states, in the DFT code (5 atoms): 442 s on 32 vCPUs (AMD EPYC 9755).", "PBEsol relaxation of the crystal, with a search for lower electronic states, in the DFT code (5 atoms): 179 s on 32 vCPUs (AMD EPYC).", "RPBE relaxation of the crystal, with a search for lower electronic states, in the DFT code (5 atoms): 289 s on 32 vCPUs (Intel Xeon).", "r²SCAN phonons and phonon-limited resistivity, in the DFT code, 2 runs (5 atoms): 144 to 152 s each on one H100.", "PBEsol phonons and phonon-limited resistivity, in the DFT code, 2 runs (5 atoms): 696 to 713 s each on 32 vCPUs (AMD EPYC).", "RPBE phonons and phonon-limited resistivity, in the DFT code (5 atoms): 85 s on one H100.", "r²SCAN with spin–orbit coupling phonons and phonon-limited resistivity, in the DFT code, 2 runs (5 atoms): 460 to 522 s each on one H100.", "RPBE phonons and phonon-limited resistivity, in the DFT code (5 atoms): 1,382 s on 32 vCPUs (Intel Xeon)."]}